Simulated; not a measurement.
{"formula": "CuPS3", "space_group": "P4_2/mnm", "property": "band gap", "method": {"name": "HSE06, without phonons or spin–orbit coupling, but for the values that name the coupling", "program": "dft", "known_error": "In our tests on 80 compounds of Cu or Ag, HSE06 missed the measured gap by 0.35 eV on average, and was usually too narrow."}, "notes": ["HSE06's band edges were sought on its k-mesh, at points where the ground state's bands lie at or near their edges, and where its own levels pointed to a narrower gap. So a place that symmetry doesn't fix is usually taken from those bands, and is only rough.", "Coordinates of k are in the reciprocal axes of the conventional cell."], "values": {"band_gap_eV": 2.24, "gap_type": "indirect", "valence_top_at": "near k = (0.39, 0.39, 0)", "conduction_bottom_at": "Γ", "least_direct_gap_eV": 2.39, "least_direct_gap_at": "Γ", "band_gap_with_spin_orbit_eV": 2.23}, "measured": ["Measured: band gap 2.2 eV (298 K, UV-vis diffuse reflectance)."], "structure": {"cell": {"a": 5.318, "c": 14.904}, "sites": [["Cu", "4d", 0, 0.5, 0.25], ["P", "4e", 0, 0, 0.0957], ["S", "4f", 0.209, 0.209, 0], ["S", "8j", 0.2671, 0.2671, 0.3365]], "relaxed_in": "r²SCAN", "starting_structure": "a calculated one from the Materials Project"}, "ground_state": {"method": "r²SCAN", "program": "dft", "energy_above_hull_meV_per_atom": 0, "band_gap_eV": 1.41, "magnetic_order": "none"}, "notes_on_the_results": {"notes": ["The gap with spin–orbit coupling is HSE06's, less the 0.01 eV that the coupling takes from the gap in r²SCAN on this structure."]}, "run_times": {"this_property": ["HSE06 single point with band energies (20 atoms, 36 k-points, bands at 4 k-points): 2.3 min on 16 vCPUs (AMD EPYC).", "r²SCAN+SOC single point with band energies (20 atoms, 32 k-points, with a search for the band edges): 4.8 min on 16 vCPUs (AMD EPYC).", "Together these used 1.9 vCPU-hours.", "Of these, the runs added for a study of the band edges with spin–orbit coupling used 76 vCPU-minutes."]}}